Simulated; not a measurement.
{"formula": "YZnAsO", "space_group": "P4/nmm", "property": "lattice thermal conductivity", "of": {"temperature_K": 300}, "method": {"name": "the phonons' Boltzmann equation with three-phonon, four-phonon and isotope scattering, and wave-like tunnelling between branches, on forces from r²SCAN", "program": "The DFT code, phono3py 4.13 and FourPhonon 1.3, with our own scripts for the force constants", "known_error": "In our test of r²SCAN near 300 K on 44 crystals that are bonded in three dimensions, it lay typically 13% above single crystals' measured values and 50% above polycrystals', and one in ten was off by a factor of 2."}, "notes": ["The crystal is taken as perfectly ordered, and any mixing of its elements on one kind of site, as in a solid solution, would usually lower the conductivity, and greatly if their masses differ widely.", "The conductivity is a mean over directions, for the perfect lattice as it is at 0 K, whether or not that survives to this temperature.", "The force constants were fitted to the forces in 90 randomly displaced supercells, with Born charges found by perturbation theory with r²SCAN.", "The strongest bonds set the cubic forces' share, which says little of a loosely held atom.", "The carriers' medians are weighted by the heat that each mode carries, and that of the free path needn't be the product of the other two. These medians follow whichever modes still carry the heat, so more scattering can raise them.", "The carriers' speed along a direction is only its part that way, and the figures that name no direction are of the mean.", "Branches are counted from the lowest at each wavevector.", "The phonons' mesh has 1,183 wavevectors, and a listed mode's share of the heat is that of all its equivalent wavevectors together. The modes nearest Γ also stand for the longer waves that the mesh misses, so their shares, and those of the lowest frequencies, depend on the mesh.", "Tunnelling between branches is in the conductivity, and is left out of the shares of the heat and of the medians.", "The grains' walls are taken to scatter every phonon. The values by axis within one grain have the bulk crystal's tunnelling.", "Wavevectors q are in the reciprocal axes of the conventional cell.", "The remaining notes are on the crystal's structure and ground state.", "The gap in r²SCAN is typically 20 to 30% too narrow, by our tests."], "caution": "Some of these results are doubtful; see the notes after them.", "structure": {"origin_choice": 2, "cell": {"a": 3.938, "c": 8.88}, "sites": [["Y", "2c", 0.25, 0.25, 0.3783], ["Zn", "2a", 0.75, 0.25, 0], ["As", "2c", 0.25, 0.25, 0.8197], ["O", "2b", 0.75, 0.25, 0.5]], "relaxed_in": "r²SCAN", "starting_structure": "a calculated one from the Materials Project"}, "values": {"conductivity_W_per_m_K": 5.4, "conductivity_by_axis_W_per_m_K": {"a": 6.5, "b": 6.5, "c": 3.0}, "isotopically_pure_conductivity_W_per_m_K": 5.4, "conductivity_in_100_nm_grains_W_per_m_K": 3.9, "conductivity_by_axis_within_one_100_nm_grain_W_per_m_K": {"a": 5.1, "b": 5.1, "c": 1.5}, "frequency_below_which_heat_is_carried_in_100_nm_grains_cm-1": {"50%": 88, "90%": 419}, "percent_of_heat_by_the_lowest_three_branches_in_100_nm_grains": 39, "lattice_thermal_diffusivity_mm2_per_s": 2.5, "isochoric_heat_capacity_MJ_per_m3_K": 2.15, "heat_carriers": {"median_free_path_nm": 15, "median_speed_km_per_s": 2.6, "median_lifetime_ps": 6.5, "percent_of_heat_capacity_that_carries_half_the_heat": 2.8}, "heat_carriers_along_the_best_direction": {"median_speed_km_per_s": 2.1, "median_lifetime_ps": 5.0, "percent_of_heat_capacity_that_carries_half_the_heat": 2.7}, "heat_carriers_along_the_worst_direction": {"median_speed_km_per_s": 2.7, "median_lifetime_ps": 32, "percent_of_heat_capacity_that_carries_half_the_heat": 0.07}, "frequency_below_which_heat_is_carried_cm-1": {"50%": 66, "90%": 402}, "percent_of_heat_by_frequency_cm-1": {"0 to 50": 41, "50 to 100": 28, "100 to 150": 11, "150 to 200": 3, "200 to 250": 2, "250 to 300": 0, "300 to 350": 1, "350 to 400": 5, "400 to 450": 6, "over 450": 5}, "percent_of_heat_by_branch": {"1": 12, "2": 19, "3": 21, "4": 9, "5": 7, "6": 4, "7 to 24": 27}, "modes_that_carry_the_most_heat": [{"branch": 3, "at": "q = (1/13, 0, 0)", "equivalent_wavevectors": 4, "frequency_cm-1": 37, "speed_km_per_s": 5.3, "lifetime_ps": 54, "percent_of_heat": 6.0}, {"branch": 2, "at": "q = (1/13, 0, 1/7)", "equivalent_wavevectors": 8, "frequency_cm-1": 23, "speed_km_per_s": 3.0, "lifetime_ps": 81, "percent_of_heat": 4.5}, {"branch": 3, "at": "q = (0, 0, 1/7)", "equivalent_wavevectors": 2, "frequency_cm-1": 24, "speed_km_per_s": 4.4, "lifetime_ps": 150, "percent_of_heat": 4.3}, {"branch": 3, "at": "q = (1/13, 0, 1/7)", "equivalent_wavevectors": 8, "frequency_cm-1": 39, "speed_km_per_s": 4.7, "lifetime_ps": 22, "percent_of_heat": 3.0}, {"branch": 2, "at": "q = (1/13, 1/13, 0)", "equivalent_wavevectors": 4, "frequency_cm-1": 32, "speed_km_per_s": 3.2, "lifetime_ps": 59, "percent_of_heat": 2.0}, {"branch": 2, "at": "q = (1/13, 1/13, 1/7)", "equivalent_wavevectors": 8, "frequency_cm-1": 33, "speed_km_per_s": 3.1, "lifetime_ps": 32, "percent_of_heat": 1.7}, {"branch": 2, "at": "q = (1/13, 0, 0)", "equivalent_wavevectors": 4, "frequency_cm-1": 17, "speed_km_per_s": 2.3, "lifetime_ps": 69, "percent_of_heat": 1.4}, {"branch": 2, "at": "q = (1/13, 0, 2/7)", "equivalent_wavevectors": 8, "frequency_cm-1": 34, "speed_km_per_s": 2.9, "lifetime_ps": 34, "percent_of_heat": 1.4}], "heat_capacity_weighted_anharmonic_linewidth_percent_of_frequency": 2.4, "cubic_forces_at_classical_thermal_displacements_percent_of_harmonic": 18, "four_phonon_percent_of_heat_carrying_phonons_scattering": 8, "tunnelling_percent_of_conductivity": 3}, "ground_state": {"method": "r²SCAN", "program": "dft", "energy_above_hull_meV_per_atom": 0, "magnetic_order": "none"}, "notes_on_the_results": {"notes": ["The conductivity would be 9% higher without four-phonon scattering, and 3% lower in the relaxation-time approximation.", "Our own correction for the longest sound waves, which phono3py's mesh samples poorly, gives 10% of the conductivity.", "Tunnelling isn't calculated again for the mean values without four-phonon scattering, with one isotope of each element and in grains, but is held at 0.16 W/(m K).", "By the fitted force constants, the lowest optical mode at Γ is 52 cm⁻¹, moving the atoms mostly perpendicular to c, with 50% of its kinetic energy on Y, 29% on Zn and 15% on As; and the lowest mode of the waves that double the cell, at Z, is 33 cm⁻¹, moving the atoms mostly perpendicular to c, with 82% of its kinetic energy on Y and 12% on O. Under 40 cm⁻¹ the fit can be off by tens of cm⁻¹, and can hide a weak instability.", "A separate calculation of its harmonic spectrum, by frozen waves, found no imaginary mode at its own wavevectors."]}, "run_times": {"this_property": ["Drawing of randomly displaced supercells: 1 s on 4 vCPUs (Intel Xeon).", "r²SCAN single point, 80 runs: from 14 s (24 atoms, 12 k-points) to 51 s (32 atoms, 15 k-points) on 4 vCPUs (AMD EPYC), summing to 37 min.", "r²SCAN single point, 14 runs: from 9 s (40 atoms, 12 k-points) to 20 s (40 atoms, 3×3×3 k-mesh) on 16 vCPUs (AMD EPYC), summing to 3.1 min.", "r²SCAN DFPT permittivity and Born charges with their ground state (8 atoms, 100 k-points, 500-point k-mesh for the density and further k-points of its own for the field's response): 3.7 min on 4 vCPUs (AMD EPYC).", "phono3py and FourPhonon, phonon Boltzmann transport with three-phonon scattering and randomly sampled four-phonon processes, after a fit of force constants to given forces (8 atoms, 1,183 three-phonon q-points): 2.1 min on 16 vCPUs (Intel Xeon).", "Together these used 4.1 vCPU-hours."]}}